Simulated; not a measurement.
{"formula": "V8N", "space_group": "P4_2/mnm", "property": "vacancy", "of": {"defect": "V vacancy", "site": ["V", "8i", 0.1148, 0.6269, 0], "charge": 0}, "method": {"name": "r²SCAN supercell, relaxed in a fixed cell", "program": "dft", "known_error": "In 25 pure metals the vacancy's energy was 0.3 eV from the measured one on average and up to 1.1 eV off; no alloy or metallic compound was checked, and of magnetic compounds only two oxides, whose O vacancies were 0.3 and 0.9 eV too high."}, "notes": ["It is in a supercell of 72 atoms that repeats every 10.5 Å.", "In the compound the chemical potential of V is at most its element's, and wherever it is lower, the vacancy costs less by as much.", "An element's sites are numbered in the order in which the structure lists them."], "values": {"formation_energy_with_its_atom_put_in_its_element_eV": 2.94, "the_same_with_no_atom_moved_eV": 3.51, "element_as": "bcc V (space group Im-3m)", "change_of_net_moment_muB": 0.0}, "structure": {"cell": {"a": 8.679, "c": 2.959}, "sites": [["V", "4f", 0.1569, 0.1569, 0], ["V", "4f", 0.3876, 0.3876, 0], ["V", "8i", 0.1148, 0.6269, 0], ["N", "2a", 0, 0, 0]], "relaxed_in": "r²SCAN", "starting_structure": "a calculated one from the Materials Project"}, "ground_state": {"method": "r²SCAN", "program": "dft", "energy_above_hull_meV_per_atom": 0, "magnetic_order": "none"}, "notes_on_the_results": {"notes": ["Of the sites that DFT relaxed, the cheapest is V3.", "Relaxing moves the nearest atoms: 11 V by between 0.20 Å inwards and 0.06 Å outwards.", "A learned potential (PET-OMat) gave DFT its first guesses, and found no other low minimum by pushing the atoms around this vacancy. Also relaxed: V1, 0.31 eV higher (its largest move is V's 0.13 Å); V2, 0.97 eV higher (its largest move is V's 0.12 Å)."]}, "run_times": {"this_property": ["The learned potential PET-OMat, relaxations of a supercell with a vacancy (71 atoms, 3 defect positions): 39 s on 16 vCPUs (AMD EPYC).", "r²SCAN relaxation in a fixed cell, 4 runs (3×3×3 k-mesh, 4 steps): from 4.2 min to 7.9 min (both of those: 71 atoms) on 16 vCPUs (AMD EPYC), summing to 24 min.", "r²SCAN single point, 11 runs: from 14 s (18 atoms, 768 k-points) to 49 min (71 atoms, 3×3×3 k-mesh, spin-polarised) on 16 vCPUs, summing to 2.0 h.", "r²SCAN single point (18 atoms, 108 k-points): 16 s on 4 vCPUs (Intel Xeon).", "Together these used 39 vCPU-hours.", "Its runs, timed or not, include those on the perfect crystal, but not any shared ones behind its element's energy."]}}